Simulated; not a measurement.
{"formula": "NaVO3", "space_group": "C2/c", "property": "relaxed structure and ground state", "method": {"name": "RPBE", "program": "dft", "in_general": "The crystal is relaxed with density functional theory in a plane-wave PAW code, using RPBE, a GGA functional, with spin. DFT starts from a learned potential's guess (PET-MAD or PET-OMat) where that lies near the starting structure, and from the starting structure too where the guess goes far. A few collinear magnetic orders are tried wherever a moment survives, and the relaxation keeps the starting symmetry unless such an order lowers it. All this is at 0 K, for perfectly ordered crystals, without zero-point energy, spin–orbit coupling, a Hubbard U or long-range dispersion forces.", "caveats": ["It was published in Cc, but has C2/c within 0.1 Å."]}, "values": {"volume_Å3_per_atom": 15.93, "density_g_per_cm3": 2.54, "formation_energy_eV_per_atom": -2.254, "band_gap_eV": 3.22, "least_direct_gap_eV": 3.25, "magnetic_order": "none"}, "structure": {"cell": {"a": 11.065, "b": 10.182, "c": 6.033, "beta": 110.36}, "sites": [["Na", "4e", 0, 0.098, 0.25], ["Na", "4e", 0, 0.7268, 0.25], ["V", "8f", 0.2081, 0.4155, 0.2216], ["O", "8f", 0.1313, 0.0978, 0.6731], ["O", "8f", 0.1394, 0.269, 0.1763], ["O", "8f", 0.155, 0.4938, 0.9327]], "relaxed_in": "RPBE", "starting_structure": "a measured one from the Crystallography Open Database", "before_relaxation": {"space_group": "Cc", "cell": {"a": 10.494, "b": 9.434, "c": 5.863, "beta": 108.8}, "sites": [["Na", "4a", 0, 0.088, 0], ["Na", "4a", 0, 0.295, 0.5], ["V", "4a", 0.2076, 0.4102, 0.9887], ["V", "4a", 0.2925, 0.0897, 0.5109], ["O", "4a", 0.127, 0.099, 0.414], ["O", "4a", 0.143, 0.252, 0.933], ["O", "4a", 0.147, 0.494, 0.213], ["O", "4a", 0.352, 0.008, 0.292], ["O", "4a", 0.356, 0.247, 0.574], ["O", "4a", 0.373, 0.399, 0.085]]}}, "measured": ["Measured at an unlisted temperature, in space group Cc: a = 10.494 Å, b = 9.434 Å, c = 5.863 Å and β = 108.80° (Ferroelectrics 9, 49, 1975; COD 1536810). The relaxed volume is 16.0% larger. The relaxed crystal is more symmetric than the measured one: its cell's shape differs by strains of up to 3.3%, and its atoms are displaced by up to 0.24 Å."], "notes_on_the_results": {"notes": ["Relaxed NaVO₃: space group C2/c, 20 atoms in the primitive cell, 15.93 Å³ per atom, 2.54 g/cm³", "The crystal began in space group Cc with 20 atoms in the primitive cell, and ended within 0.03 Å of this higher symmetry.", "Neighbours: Na1 has 6 O (2 at 2.46, 2 at 2.47 and 2 at 2.60 Å) [NaO₆ octahedron, angles 80 to 95°]. Na2 has 6 O (2 at 2.45, 2 at 2.50 and 2 at 2.81 Å). V has 4 O at 1.65 to 1.83 Å [VO₄ tetrahedron, uneven bonds, angles 105 to 112°]. O1 has 1 V at 1.67 Å and 3 Na (1 at 2.45, 1 at 2.46 and 1 at 2.60 Å). O2 has 1 V at 1.65 Å and 2 Na at 2.47 and 2.50 Å. O3 has 2 V at 1.82 and 1.83 Å (145° apart) and 1 Na at 2.81 Å. The shortest Na–V distance is 3.31 Å, V–V 3.47 Å and Na–Na 3.50 Å.", "DFT ends in this structure both from the starting structure and from a learned potential's guess.", "Formation energy: −2.254 eV per atom, from bcc Na (space group Im-3m), bcc V (space group Im-3m) and O₂ molecules.", "Magnetism: no moments survive from a start with parallel spins.", "Band gap (RPBE): 3.22 eV, indirect, from a point near k = (0.17, 0.25, −0.3) to the zone-boundary point k = (1, 0, 0). The least direct gap is 3.25 eV, at a point near k = (0.15, 0.62, −0.23). Here k is in the reciprocal axes of the conventional cell."]}, "run_times": {"this_calculation": ["RPBE single point, 2 runs (20 atoms, 36 k-points, spin-polarised): 15 to 17 s each on 4 vCPUs (AMD EPYC).", "RPBE relaxation, 3 runs (20 atoms): from 8 s (24 k-points, 2 steps) to 26 s (36 k-points, 8 steps) on 4 vCPUs (AMD EPYC), summing to 52 s.", "RPBE relaxation (20 atoms, 120 k-points, 2 steps): 15 s on 16 vCPUs (AMD EPYC).", "RPBE single point with band energies (20 atoms, 32 k-points, bands at 80 k-points): 12 s on 16 vCPUs (AMD EPYC).", "RPBE single point with band energies, 2 runs (20 atoms, 32 k-points): 11 s (bands at 30 k-points) and 14 s (bands at 45 k-points) on 4 vCPUs (AMD EPYC).", "Together these used 14 vCPU-minutes."]}}